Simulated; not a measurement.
{"formula": "LaMnGe2", "space_group": "Cmcm", "property": "Bader charges", "method": {"name": "r²SCAN, with Bader's analysis of the density", "program": "our DFT code", "known_error": "In our tests on over 100 crystals, our DFT code's and VASP's mean charges of an element differed by 0.01 e in the median, and by about 0.3 e at most, in perchlorates, where our DFT code's match a calculation with all the electrons."}, "notes": ["Sites are numbered by element in the order of the structure's list, and are given only where an element's atoms differ by 0.05 e or more.", "A Bader charge is not an oxidation state: in a salt it's usually smaller, and in an alloy it also counts how the atoms share the space.", "Our own script averages the atoms' charges, and gives any maximum of the density on a bond between two like atoms of a non-metal or metalloid to those atoms.", "Electrons between the atoms, as in an electride, count as an atom's unless the density has a maximum there.", "The remaining notes are on the crystal's structure and ground state.", "r²SCAN can give a metal moments that are too large, or that the real one lacks, and can choose the wrong order."], "values": {"mean_charges_e": {"La": 1.48, "Mn": 0.45, "Ge": -0.97}, "charges_of_unlike_sites_e": {"Ge1": -1.14, "Ge2": -0.79}, "mean_basin_volumes_Å3": {"La": 22.9, "Mn": 14.9, "Ge": 23.6}}, "structure": {"cell": {"a": 4.288, "b": 18.602, "c": 4.265}, "sites": [["La", "4c", 0, 0.0994, 0.25], ["Mn", "4c", 0, 0.751, 0.25], ["Ge", "4c", 0, 0.3246, 0.25], ["Ge", "4c", 0, 0.4647, 0.25]], "relaxed_in": "r²SCAN", "starting_structure": "a calculated one, made by putting other elements into a structure from the Materials Project or the Crystallography Open Database and relaxing it with the learned potential PET-OMat"}, "ground_state": {"method": "r²SCAN", "program": "our DFT code", "energy_above_hull_meV_per_atom": 15, "magnetic_order": "antiferromagnetic"}, "run_times": {"this_property": ["Our DFT code, r²SCAN single point with Bader charges (16 atoms, 256 k-points, spin-polarised): 46 s on 16 vCPUs (AMD EPYC)."]}}